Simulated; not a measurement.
{"material": "amorphous Mg₀.₇Si₀.₃O₁.₃ on GaN", "family": "amorphous insulators on GaN and silicon carbide", "design": {"channel": "GaN", "host": "Mg", "guest": "Si", "share": 0.3, "nitrogen": 0}, "what": "one periodic stack of amorphous Mg₀.₇Si₀.₃O₁.₃ and GaN(0001), with two interfaces", "formula": "Ga120Mg40H18N120O83Si17", "method": "Quenched from the melt with the learned potential PET-MAD, and partly relaxed in r²SCAN with the channel's inner planes held. The barriers use this stack's line-up, HSE06 edges for the channel, and dielectric-dependent PBE0 edges for the vibrating glass. The channel is two mirrored halves, whose backs are capped with hydrogen and face each other across a gap.", "check_against_measurements": {"summary": "Barriers for holes were compared with 18 photoemission values from three groups, mostly of simple oxides on GaN. A change of insulator within one group's values was 0.63 eV off, against 1.03 eV for predicting no change, but among the metal oxides alone it was hardly better than predicting no change. Barriers for electrons failed the same check (1.6 eV off, no better than no change), and oxynitrides, the interface's own dipole and the other properties are unchecked.", "properties": {"barrier for holes": {"bar": "missed, with an error in a change of 0.63 eV, where 0.5 was allowed and predicting no change gives 1.03", "least_change_taken_as_resolved": "0.65 eV"}}, "failed": {"barrier for electrons": "an error in a change of 1.63 eV, against a bar of 0.50 and 1.60 for predicting no change"}}, "known_limit": "Against 12 measured cases on GaN and SiC, ten of this method's conduction edges were within about 0.8 eV, as often high as low. MgO's was about 3 eV too low, and that of an oxide of Al and Ti 1.5 eV too high. So a change in the barrier for electrons between insulators was no better than predicting none.", "caveats": ["By our own rule, a cell is partly crystallised if its cations' strongest Bragg peak is over half a perfect crystal's. Glassy ones have 0.15 to 0.4 of it, and some lie between.", "The hybrid's gaps of these glasses can miss those of real films by about 2 eV either way. Silica's is 9.9 eV against a measured 8.9 (Afanas'ev and Stesmans, 2000), and MgO's barriers on GaN are 2.3 eV for holes and 0.1 for electrons, against a measured 1.2 and 2.8 (Supardan and colleagues, 2019)."], "why_null": "On GaN, this method put the conduction edge about 3 eV too low for MgO, and 1.5 eV too high for an oxide of Al and Ti, so it gives no barrier for electrons for insulators like those.", "against_photoemission": "This very pair wasn't compared. In the check's MgO on GaN, the insulator's conduction edge over the channel's valence edge is 2.91 eV below one group's measured value, and the barrier for holes is 1.12 eV above one group's measured value. This design may miss by another amount.", "quench_ps": 14.1, "partly_crystallised": false, "strongest_bragg_peak_of_the_cations": 0.383, "barriers_ev": {"electrons": null, "holes": 1.405}, "r2scan_gap_at_one_k_point_ev": 1.034, "largest_force_left_ev_angstrom": 0.139, "structure_from_learned_potential": {"lattice_angstrom": [[9.567, 5.524, 0.0], [-9.567, 5.524, 0.0], [0.0, 0.0, 46.608]], "sites_fractional": [["Ga", 0.0049, 0.5042, 0.6005], ["Ga", 0.1697, 0.8399, 0.6024], ["Ga", 0.0026, 0.0007, 0.6042], ["Ga", 0.1662, 0.3314, 0.6014], ["Ga", 0.3408, 0.6739, 0.6018], ["Ga", 0.336, 0.1726, 0.6028], ["Ga", 0.5061, 0.4985, 0.6049], ["Ga", 0.6705, 0.8352, 0.6], ["Ga", 0.5035, 0.0047, 0.5999], ["Ga", 0.6734, 0.3382, 0.6012], ["Ga", 0.8452, 0.6763, 0.6027], ["Ga", 0.8365, 0.1708, 0.6006], ["N", 0.173, 0.6709, 0.5884], ["N", 0.3379, 0.0072, 0.5887], ["N", 0.1675, 0.1669, 0.5883], ["N", 0.3382, 0.5019, 0.5912], ["N", 0.5039, 0.8371, 0.587], ["N", 0.5037, 0.3357, 0.5883], ["N", 0.6686, 0.6659, 0.5893], ["N", 0.8375, 0.0039, 0.5887], ["N", 0.6706, 0.1698, 0.5874], ["N", 0.8401, 0.5059, 0.5878], ["N", 0.0056, 0.8408, 0.5873], ["N", 0.003, 0.3364, 0.5871], ["Ga", 0.1675, 0.6676, 0.5464], ["Ga", 0.3333, 0.0011, 0.5465], ["Ga", 0.1662, 0.1656, 0.5466], ["Ga", 0.3346, 0.5002, 0.5472], ["Ga", 0.5004, 0.8337, 0.5455], ["Ga", 0.5, 0.3335, 0.5466], ["Ga", 0.6668, 0.6654, 0.5469], ["Ga", 0.8349, 0.0008, 0.5464], ["Ga", 0.6674, 0.1674, 0.5458], ["Ga", 0.8342, 0.5011, 0.5462], ["Ga", 0.0005, 0.8344, 0.5463], ["Ga", 0.0004, 0.3338, 0.5457], ["N", 0.0, 0.5, 0.5325], ["N", 0.1667, 0.8333, 0.5325], ["N", 0.0, 0.0, 0.5325], ["N", 0.1667, 0.3333, 0.5325], ["N", 0.3333, 0.6667, 0.5325], ["N", 0.3333, 0.1667, 0.5325], ["N", 0.5, 0.5, 0.5325], ["N", 0.6667, 0.8333, 0.5325], ["N", 0.5, 0.0, 0.5325], ["N", 0.6667, 0.3333, 0.5325], ["N", 0.8333, 0.6667, 0.5325], ["N", 0.8333, 0.1667, 0.5325], ["Ga", 0.0, 0.5, 0.4905], ["Ga", 0.1667, 0.8333, 0.4905], ["Ga", 0.0, 0.0, 0.4905], ["Ga", 0.1667, 0.3333, 0.4905], ["Ga", 0.3333, 0.6667, 0.4905], ["Ga", 0.3333, 0.1667, 0.4905], ["Ga", 0.5, 0.5, 0.4905], ["Ga", 0.6667, 0.8333, 0.4905], ["Ga", 0.5, 0.0, 0.4905], ["Ga", 0.6667, 0.3333, 0.4905], ["Ga", 0.8333, 0.6667, 0.4905], ["Ga", 0.8333, 0.1667, 0.4905], ["N", 0.1667, 0.6667, 0.4768], ["N", 0.3333, 1.0, 0.4768], ["N", 0.1667, 0.1667, 0.4768], ["N", 0.3333, 0.5, 0.4768], ["N", 0.5, 0.8333, 0.4768], ["N", 0.5, 0.3333, 0.4768], ["N", 0.6667, 0.6667, 0.4768], ["N", 0.8333, 1.0, 0.4768], ["N", 0.6667, 0.1667, 0.4768], ["N", 0.8333, 0.5, 0.4768], ["N", 0.0, 0.8333, 0.4768], ["N", 1.0, 0.3333, 0.4768], ["Ga", 0.1667, 0.6667, 0.4348], ["Ga", 0.3333, 1.0, 0.4348], ["Ga", 0.1667, 0.1667, 0.4348], ["Ga", 0.3333, 0.5, 0.4348], ["Ga", 0.5, 0.8333, 0.4348], ["Ga", 0.5, 0.3333, 0.4348], ["Ga", 0.6667, 0.6667, 0.4348], ["Ga", 0.8333, 1.0, 0.4348], ["Ga", 0.6667, 0.1667, 0.4348], ["Ga", 0.8333, 0.5, 0.4348], ["Ga", 0.0, 0.8333, 0.4348], ["Ga", 1.0, 0.3333, 0.4348], ["N", 0.0, 0.5, 0.4211], ["N", 0.1667, 0.8333, 0.4211], ["N", 0.0, 0.0, 0.4211], ["N", 0.1667, 0.3333, 0.4211], ["N", 0.3333, 0.6667, 0.4211], ["N", 0.3333, 0.1667, 0.4211], ["N", 0.5, 0.5, 0.4211], ["N", 0.6667, 0.8333, 0.4211], ["N", 0.5, 0.0, 0.4211], ["N", 0.6667, 0.3333, 0.4211], ["N", 0.8333, 0.6667, 0.4211], ["N", 0.8333, 0.1667, 0.4211], ["Ga", 0.0, 0.5, 0.3791], ["Ga", 0.1667, 0.8333, 0.3791], ["Ga", 0.0, 0.0, 0.3791], ["Ga", 0.1667, 0.3333, 0.3791], ["Ga", 0.3333, 0.6667, 0.3791], ["Ga", 0.3333, 0.1667, 0.3791], ["Ga", 0.5, 0.5, 0.3791], ["Ga", 0.6667, 0.8333, 0.3791], ["Ga", 0.5, 0.0, 0.3791], ["Ga", 0.6667, 0.3333, 0.3791], ["Ga", 0.8333, 0.6667, 0.3791], ["Ga", 0.8333, 0.1667, 0.3791], ["N", 0.1667, 0.6667, 0.3654], ["N", 0.3333, 1.0, 0.3654], ["N", 0.1667, 0.1667, 0.3654], ["N", 0.3333, 0.5, 0.3654], ["N", 0.5, 0.8333, 0.3654], ["N", 0.5, 0.3333, 0.3654], ["N", 0.6667, 0.6667, 0.3654], ["N", 0.8333, 1.0, 0.3654], ["N", 0.6667, 0.1667, 0.3654], ["N", 0.8333, 0.5, 0.3654], ["N", 0.0, 0.8333, 0.3654], ["N", 1.0, 0.3333, 0.3654], ["H", 0.3333, 1.0, 0.3435], ["H", 0.1667, 0.1667, 0.3435], ["H", 0.3333, 0.5, 0.3435], ["H", 0.5, 0.8333, 0.3435], ["H", 0.6667, 0.6667, 0.3435], ["H", 0.6667, 0.1667, 0.3435], ["H", 0.8333, 0.5, 0.3435], ["H", 0.0, 0.8333, 0.3435], ["H", 1.0, 0.3333, 0.3435], ["Ga", 0.9993, 0.4998, 0.0007], ["Ga", 0.1641, 0.8324, 0.9998], ["Ga", 0.9924, 0.9956, 0.0026], ["Ga", 0.1636, 0.3304, 0.0022], ["Ga", 0.3302, 0.6683, 0.0012], ["Ga", 0.3278, 0.1652, 0.0007], ["Ga", 0.4965, 0.5033, 0.0013], ["Ga", 0.661, 0.8346, 0.0014], ["Ga", 0.4963, 0.0052, 0.9986], ["Ga", 0.6645, 0.3325, 0.0002], ["Ga", 0.8307, 0.6671, 0.9997], ["Ga", 0.831, 0.1731, 0.0009], ["N", 0.1638, 0.6669, 0.0143], ["N", 0.3299, 0.9998, 0.0136], ["N", 0.1618, 0.1629, 0.0149], ["N", 0.3303, 0.5012, 0.0145], ["N", 0.4956, 0.8375, 0.0137], ["N", 0.4974, 0.3348, 0.0133], ["N", 0.6652, 0.6687, 0.0138], ["N", 0.8273, 0.0026, 0.0143], ["N", 0.6619, 0.167, 0.0141], ["N", 0.8307, 0.5001, 0.0133], ["N", 0.9967, 0.8299, 0.0142], ["N", 0.9986, 0.3345, 0.0148], ["Ga", 0.1663, 0.6668, 0.0559], ["Ga", 0.3332, 0.9997, 0.0556], ["Ga", 0.1665, 0.1661, 0.0564], ["Ga", 0.3332, 0.5004, 0.0563], ["Ga", 0.4994, 0.8344, 0.0557], ["Ga", 0.4999, 0.3334, 0.0556], ["Ga", 0.6671, 0.667, 0.0559], ["Ga", 0.8325, 0.0006, 0.0561], ["Ga", 0.6657, 0.1663, 0.0558], ["Ga", 0.8331, 0.5001, 0.0555], ["Ga", 0.9999, 0.8324, 0.056], ["Ga", 0.9997, 0.3335, 0.0563], ["N", 0.0, 0.5, 0.0695], ["N", 0.1667, 0.8333, 0.0695], ["N", 0.0, 0.0, 0.0695], ["N", 0.1667, 0.3333, 0.0695], ["N", 0.3333, 0.6667, 0.0695], ["N", 0.3333, 0.1667, 0.0695], ["N", 0.5, 0.5, 0.0695], ["N", 0.6667, 0.8333, 0.0695], ["N", 0.5, 0.0, 0.0695], ["N", 0.6667, 0.3333, 0.0695], ["N", 0.8333, 0.6667, 0.0695], ["N", 0.8333, 0.1667, 0.0695], ["Ga", 0.0, 0.5, 0.1114], ["Ga", 0.1667, 0.8333, 0.1114], ["Ga", 0.0, 0.0, 0.1114], ["Ga", 0.1667, 0.3333, 0.1114], ["Ga", 0.3333, 0.6667, 0.1114], ["Ga", 0.3333, 0.1667, 0.1114], ["Ga", 0.5, 0.5, 0.1114], ["Ga", 0.6667, 0.8333, 0.1114], ["Ga", 0.5, 0.0, 0.1114], ["Ga", 0.6667, 0.3333, 0.1114], ["Ga", 0.8333, 0.6667, 0.1114], ["Ga", 0.8333, 0.1667, 0.1114], ["N", 0.1667, 0.6667, 0.1252], ["N", 0.3333, 1.0, 0.1252], ["N", 0.1667, 0.1667, 0.1252], ["N", 0.3333, 0.5, 0.1252], ["N", 0.5, 0.8333, 0.1252], ["N", 0.5, 0.3333, 0.1252], ["N", 0.6667, 0.6667, 0.1252], ["N", 0.8333, 1.0, 0.1252], ["N", 0.6667, 0.1667, 0.1252], ["N", 0.8333, 0.5, 0.1252], ["N", 0.0, 0.8333, 0.1252], ["N", 1.0, 0.3333, 0.1252], ["Ga", 0.1667, 0.6667, 0.1672], ["Ga", 0.3333, 1.0, 0.1672], ["Ga", 0.1667, 0.1667, 0.1672], ["Ga", 0.3333, 0.5, 0.1672], ["Ga", 0.5, 0.8333, 0.1672], ["Ga", 0.5, 0.3333, 0.1672], ["Ga", 0.6667, 0.6667, 0.1672], ["Ga", 0.8333, 1.0, 0.1672], ["Ga", 0.6667, 0.1667, 0.1672], ["Ga", 0.8333, 0.5, 0.1672], ["Ga", 0.0, 0.8333, 0.1672], ["Ga", 1.0, 0.3333, 0.1672], ["N", 0.0, 0.5, 0.1809], ["N", 0.1667, 0.8333, 0.1809], ["N", 0.0, 0.0, 0.1809], ["N", 0.1667, 0.3333, 0.1809], ["N", 0.3333, 0.6667, 0.1809], ["N", 0.3333, 0.1667, 0.1809], ["N", 0.5, 0.5, 0.1809], ["N", 0.6667, 0.8333, 0.1809], ["N", 0.5, 0.0, 0.1809], ["N", 0.6667, 0.3333, 0.1809], ["N", 0.8333, 0.6667, 0.1809], ["N", 0.8333, 0.1667, 0.1809], ["Ga", 0.0, 0.5, 0.2229], ["Ga", 0.1667, 0.8333, 0.2229], ["Ga", 0.0, 0.0, 0.2229], ["Ga", 0.1667, 0.3333, 0.2229], ["Ga", 0.3333, 0.6667, 0.2229], ["Ga", 0.3333, 0.1667, 0.2229], ["Ga", 0.5, 0.5, 0.2229], ["Ga", 0.6667, 0.8333, 0.2229], ["Ga", 0.5, 0.0, 0.2229], ["Ga", 0.6667, 0.3333, 0.2229], ["Ga", 0.8333, 0.6667, 0.2229], ["Ga", 0.8333, 0.1667, 0.2229], ["N", 0.1667, 0.6667, 0.2366], ["N", 0.3333, 1.0, 0.2366], ["N", 0.1667, 0.1667, 0.2366], ["N", 0.3333, 0.5, 0.2366], ["N", 0.5, 0.8333, 0.2366], ["N", 0.5, 0.3333, 0.2366], ["N", 0.6667, 0.6667, 0.2366], ["N", 0.8333, 1.0, 0.2366], ["N", 0.6667, 0.1667, 0.2366], ["N", 0.8333, 0.5, 0.2366], ["N", 0.0, 0.8333, 0.2366], ["N", 1.0, 0.3333, 0.2366], ["H", 0.3333, 1.0, 0.2585], ["H", 0.1667, 0.1667, 0.2585], ["H", 0.3333, 0.5, 0.2585], ["H", 0.5, 0.8333, 0.2585], ["H", 0.6667, 0.6667, 0.2585], ["H", 0.6667, 0.1667, 0.2585], ["H", 0.8333, 0.5, 0.2585], ["H", 0.0, 0.8333, 0.2585], ["H", 1.0, 0.3333, 0.2585], ["O", 0.6545, 0.8456, 0.6399], ["Mg", 0.2325, 0.4386, 0.7102], ["Mg", 0.2639, 0.6561, 0.887], ["Mg", 0.9207, 0.727, 0.8299], ["O", 0.1009, 0.8943, 0.8532], ["O", 0.1588, 0.2848, 0.8031], ["O", 0.7524, 0.7012, 0.8542], ["O", 0.8867, 0.9509, 0.8826], ["Mg", 0.2619, 0.7435, 0.7834], ["Mg", 0.5061, 0.7266, 0.7127], ["O", 0.1183, 0.3007, 0.6405], ["O", 0.1245, 0.7004, 0.9032], ["O", 0.4326, 0.3063, 0.7844], ["O", 0.8685, 0.8115, 0.6926], ["Si", 0.5102, 0.2691, 0.8881], ["Mg", 0.6682, 0.1821, 0.6589], ["O", 0.6148, 0.0109, 0.8592], ["O", 0.8494, 0.7012, 0.7412], ["O", 0.1668, 0.3232, 0.963], ["Si", 0.231, 0.7503, 0.7156], ["O", 0.1714, 0.8349, 0.6405], ["O", 0.8733, 0.4789, 0.9057], ["Si", 0.7683, 0.6641, 0.7102], ["O", 0.5569, 0.8841, 0.6859], ["Si", 0.3165, 0.5794, 0.8343], ["O", 0.3509, 0.9172, 0.7153], ["Mg", 0.3165, 0.4956, 0.9455], ["O", 0.8224, 0.3494, 0.8324], ["O", 0.6522, 0.8346, 0.9613], ["Mg", 0.1609, 0.6574, 0.9422], ["O", 0.233, 0.0946, 0.8174], ["O", 0.5256, 0.3207, 0.8548], ["Mg", 0.5554, 0.0079, 0.7206], ["O", 0.9117, 0.2145, 0.8736], ["Mg", 0.4433, 0.2092, 0.8198], ["O", 0.7127, 0.5149, 0.8116], ["Mg", 0.3017, 0.0055, 0.9375], ["O", 0.3659, 0.1144, 0.8931], ["O", 0.9768, 0.0266, 0.7617], ["O", 0.824, 0.6628, 0.9591], ["O", 0.4212, 0.8389, 0.9054], ["Si", 0.9688, 0.6229, 0.8889], ["O", 0.5451, 0.6527, 0.775], ["O", 0.1621, 0.8251, 0.9601], ["Si", 0.4159, 0.3303, 0.6648], ["O", 0.8491, 0.2079, 0.6414], ["Mg", 0.8304, 0.4941, 0.9445], ["Mg", 0.6514, 0.3436, 0.713], ["O", 0.3014, 0.3473, 0.6832], ["O", 0.8606, 0.686, 0.6409], ["O", 0.6621, 0.3308, 0.9599], ["Mg", 0.4523, 0.0037, 0.8794], ["O", 0.0394, 0.4916, 0.6407], ["O", 0.4114, 0.5094, 0.828], ["O", 0.1814, 0.5003, 0.8567], ["O", 0.4938, 0.015, 0.958], ["Mg", 0.0314, 0.8335, 0.6672], ["Si", 0.1263, 0.1604, 0.8247], ["Mg", 0.6578, 0.6719, 0.9435], ["O", 0.7222, 0.1934, 0.7009], ["O", 0.6627, 0.7399, 0.9041], ["O", 0.9219, 0.2494, 0.7407], ["O", 0.6125, 0.6376, 0.7107], ["Mg", 0.3353, 0.0901, 0.7102], ["Mg", 0.8185, 0.9214, 0.6667], ["O", 0.0047, 0.3377, 0.6875], ["Si", 0.889, 0.9393, 0.7898], ["Mg", 0.1577, 0.0432, 0.8813], ["Mg", 0.9751, 0.9711, 0.7208], ["Mg", 0.9992, 0.834, 0.9407], ["Mg", 0.9709, 0.6394, 0.7576], ["O", 0.5224, 0.4709, 0.6454], ["O", 0.4631, 0.8383, 0.7906], ["O", 0.5838, 0.8721, 0.7419], ["Mg", 0.1795, 0.6809, 0.6575], ["O", 0.8317, 0.1863, 0.9611], ["O", 0.2276, 0.5861, 0.8072], ["O", 0.1463, 0.0346, 0.6979], ["O", 0.1341, 0.9965, 0.9207], ["O", 0.6624, 0.4355, 0.7514], ["Mg", 0.4944, 0.3395, 0.9484], ["O", 0.6202, 0.2109, 0.8962], ["O", 0.4893, 0.2655, 0.6859], ["O", 0.8724, 0.7868, 0.7945], ["O", 0.5008, 0.1743, 0.7405], ["O", 0.97, 0.9799, 0.9636], ["O", 0.3257, 0.1711, 0.961], ["Mg", 0.119, 0.3366, 0.8804], ["Mg", 0.4876, 0.8436, 0.9443], ["Mg", 0.3506, 0.4372, 0.7832], ["O", 0.5185, 0.3868, 0.9092], ["O", 0.8841, 0.0684, 0.6977], ["O", 0.5321, 0.0033, 0.64], ["Mg", 0.1428, 0.1526, 0.6657], ["O", 0.7681, 0.5283, 0.696], ["O", 0.9676, 0.0328, 0.8186], ["Mg", 0.1362, 0.1408, 0.9446], ["O", 0.1585, 0.8167, 0.8046], ["Si", 0.7994, 0.777, 0.8844], ["O", 0.3315, 0.6703, 0.9612], ["O", 0.2399, 0.3908, 0.7484], ["Mg", 0.7441, 0.2151, 0.8627], ["O", 0.412, 0.7283, 0.8525], ["O", 0.1898, 0.4806, 0.9148], ["O", 0.7295, 0.9164, 0.7904], ["O", 0.1631, 0.7078, 0.7478], ["O", 0.1536, 0.1979, 0.8591], ["O", 0.3202, 0.2032, 0.6416], ["O", 0.9203, 0.5058, 0.7895], ["Si", 0.7714, 0.4069, 0.8059], ["Si", 0.5801, 0.8147, 0.7739], ["Mg", 0.0666, 0.2435, 0.7637], ["O", 0.378, 0.9969, 0.8368], ["Mg", 0.7059, 0.6179, 0.7733], ["O", 0.4925, 0.5095, 0.9609], ["Mg", 0.8217, 0.0106, 0.9491], ["O", 0.3717, 0.7223, 0.6422], ["O", 0.11, 0.7194, 0.6925], ["O", 0.2984, 0.6477, 0.7074], ["Mg", 0.5877, 0.5201, 0.8406], ["Si", 0.8787, 0.2061, 0.7086], ["O", 0.006, 0.1703, 0.9184], ["O", 0.993, 0.9928, 0.6436], ["Si", 0.8804, 0.0884, 0.8946], ["O", 0.7332, 0.0243, 0.9128], ["Mg", 0.6663, 0.169, 0.9369], ["Mg", 0.7206, 0.5142, 0.6563], ["Si", 0.2123, 0.9391, 0.8276], ["Mg", 0.5833, 0.8537, 0.8839], ["Si", 0.0015, 0.3361, 0.6522], ["Mg", 0.019, 0.3403, 0.9411], ["O", 0.9739, 0.6123, 0.8546], ["O", 0.6874, 0.3412, 0.6398], ["O", 0.631, 0.2605, 0.793], ["O", 0.9026, 0.7294, 0.9006], ["Mg", 0.032, 0.5051, 0.8273], ["Si", 0.5474, 0.2913, 0.7658], ["Mg", 0.4978, 0.9088, 0.828], ["Si", 0.5215, 0.8585, 0.6526], ["O", 0.9994, 0.4965, 0.961]]}, "structure_after_r2scan": {"lattice_angstrom": [[9.567, 5.524, 0.0], [-9.567, 5.524, 0.0], [0.0, 0.0, 46.608]], "sites_fractional": [["Ga", 0.0045, 0.5008, 0.6006], ["Ga", 0.1687, 0.8359, 0.6023], ["Ga", 0.0023, 0.9977, 0.604], ["Ga", 0.1652, 0.3281, 0.6013], ["Ga", 0.3403, 0.6709, 0.6014], ["Ga", 0.3353, 0.1696, 0.6025], ["Ga", 0.5048, 0.495, 0.6049], ["Ga", 0.6698, 0.8324, 0.5998], ["Ga", 0.5029, 0.0017, 0.5999], ["Ga", 0.6726, 0.3352, 0.601], ["Ga", 0.8437, 0.6734, 0.6027], ["Ga", 0.8356, 0.1681, 0.6005], ["N", 0.1723, 0.6673, 0.5882], ["N", 0.3372, 0.0042, 0.5886], ["N", 0.1671, 0.1645, 0.5881], ["N", 0.3373, 0.4989, 0.5909], ["N", 0.5035, 0.8347, 0.5868], ["N", 0.503, 0.3332, 0.5881], ["N", 0.6671, 0.6629, 0.5891], ["N", 0.8369, 0.0014, 0.5885], ["N", 0.6698, 0.1669, 0.5872], ["N", 0.8402, 0.5036, 0.5878], ["N", 0.005, 0.8376, 0.5872], ["N", 0.0023, 0.3335, 0.5869], ["Ga", 0.1673, 0.6671, 0.5464], ["Ga", 0.3332, 0.0008, 0.5466], ["Ga", 0.1661, 0.1654, 0.5466], ["Ga", 0.3345, 0.4997, 0.5473], ["Ga", 0.5004, 0.8336, 0.5455], ["Ga", 0.5, 0.3333, 0.5466], ["Ga", 0.6665, 0.6649, 0.5469], ["Ga", 0.8349, 0.0006, 0.5465], ["Ga", 0.6672, 0.1671, 0.5458], ["Ga", 0.8345, 0.5011, 0.5464], ["Ga", 0.0004, 0.8341, 0.5464], ["Ga", 0.0003, 0.3336, 0.5457], ["N", 0.0, 0.5, 0.5325], ["N", 0.1667, 0.8333, 0.5325], ["N", 0.0, 0.0, 0.5325], ["N", 0.1667, 0.3333, 0.5325], ["N", 0.3333, 0.6667, 0.5325], ["N", 0.3333, 0.1667, 0.5325], ["N", 0.5, 0.5, 0.5325], ["N", 0.6667, 0.8333, 0.5325], ["N", 0.5, 0.0, 0.5325], ["N", 0.6667, 0.3333, 0.5325], ["N", 0.8333, 0.6667, 0.5325], ["N", 0.8333, 0.1667, 0.5325], ["Ga", 0.0, 0.5, 0.4905], ["Ga", 0.1667, 0.8333, 0.4905], ["Ga", 0.0, 0.0, 0.4905], ["Ga", 0.1667, 0.3333, 0.4905], ["Ga", 0.3333, 0.6667, 0.4905], ["Ga", 0.3333, 0.1667, 0.4905], ["Ga", 0.5, 0.5, 0.4905], ["Ga", 0.6667, 0.8333, 0.4905], ["Ga", 0.5, 0.0, 0.4905], ["Ga", 0.6667, 0.3333, 0.4905], ["Ga", 0.8333, 0.6667, 0.4905], ["Ga", 0.8333, 0.1667, 0.4905], ["N", 0.1667, 0.6667, 0.4768], ["N", 0.3333, 1.0, 0.4768], ["N", 0.1667, 0.1667, 0.4768], ["N", 0.3333, 0.5, 0.4768], ["N", 0.5, 0.8333, 0.4768], ["N", 0.5, 0.3333, 0.4768], ["N", 0.6667, 0.6667, 0.4768], ["N", 0.8333, 1.0, 0.4768], ["N", 0.6667, 0.1667, 0.4768], ["N", 0.8333, 0.5, 0.4768], ["N", 0.0, 0.8333, 0.4768], ["N", 1.0, 0.3333, 0.4768], ["Ga", 0.1667, 0.6667, 0.4348], ["Ga", 0.3333, 1.0, 0.4348], ["Ga", 0.1667, 0.1667, 0.4348], ["Ga", 0.3333, 0.5, 0.4348], ["Ga", 0.5, 0.8333, 0.4348], ["Ga", 0.5, 0.3333, 0.4348], ["Ga", 0.6667, 0.6667, 0.4348], ["Ga", 0.8333, 1.0, 0.4348], ["Ga", 0.6667, 0.1667, 0.4348], ["Ga", 0.8333, 0.5, 0.4348], ["Ga", 0.0, 0.8333, 0.4348], ["Ga", 1.0, 0.3333, 0.4348], ["N", 0.0, 0.5, 0.4211], ["N", 0.1667, 0.8333, 0.4211], ["N", 0.0, 0.0, 0.4211], ["N", 0.1667, 0.3333, 0.4211], ["N", 0.3333, 0.6667, 0.4211], ["N", 0.3333, 0.1667, 0.4211], ["N", 0.5, 0.5, 0.4211], ["N", 0.6667, 0.8333, 0.4211], ["N", 0.5, 0.0, 0.4211], ["N", 0.6667, 0.3333, 0.4211], ["N", 0.8333, 0.6667, 0.4211], ["N", 0.8333, 0.1667, 0.4211], ["Ga", 0.0, 0.5, 0.3791], ["Ga", 0.1667, 0.8333, 0.3791], ["Ga", 0.0, 0.0, 0.3791], ["Ga", 0.1667, 0.3333, 0.3791], ["Ga", 0.3333, 0.6667, 0.3791], ["Ga", 0.3333, 0.1667, 0.3791], ["Ga", 0.5, 0.5, 0.3791], ["Ga", 0.6667, 0.8333, 0.3791], ["Ga", 0.5, 0.0, 0.3791], ["Ga", 0.6667, 0.3333, 0.3791], ["Ga", 0.8333, 0.6667, 0.3791], ["Ga", 0.8333, 0.1667, 0.3791], ["N", 0.1667, 0.6667, 0.3654], ["N", 0.3333, 1.0, 0.3654], ["N", 0.1667, 0.1667, 0.3654], ["N", 0.3333, 0.5, 0.3654], ["N", 0.5, 0.8333, 0.3654], ["N", 0.5, 0.3333, 0.3654], ["N", 0.6667, 0.6667, 0.3654], ["N", 0.8333, 1.0, 0.3654], ["N", 0.6667, 0.1667, 0.3654], ["N", 0.8333, 0.5, 0.3654], ["N", 0.0, 0.8333, 0.3654], ["N", 1.0, 0.3333, 0.3654], ["H", 0.3333, 1.0, 0.3435], ["H", 0.1667, 0.1667, 0.3435], ["H", 0.3333, 0.5, 0.3435], ["H", 0.5, 0.8333, 0.3435], ["H", 0.6667, 0.6667, 0.3435], ["H", 0.6667, 0.1667, 0.3435], ["H", 0.8333, 0.5, 0.3435], ["H", 0.0, 0.8333, 0.3435], ["H", 1.0, 0.3333, 0.3435], ["Ga", 0.0007, 0.498, 0.0006], ["Ga", 0.1646, 0.8303, 0.9995], ["Ga", 0.9924, 0.9936, 0.0023], ["Ga", 0.1622, 0.3269, 0.0017], ["Ga", 0.3306, 0.6655, 0.0007], ["Ga", 0.3268, 0.1622, 0.0001], ["Ga", 0.4958, 0.4998, 0.0009], ["Ga", 0.6612, 0.833, 0.0014], ["Ga", 0.4959, 0.0023, 0.9978], ["Ga", 0.6634, 0.3298, 0.9998], ["Ga", 0.8312, 0.6649, 1.0], ["Ga", 0.8305, 0.1716, 0.0002], ["N", 0.1649, 0.6654, 0.0142], ["N", 0.3303, 0.9979, 0.0133], ["N", 0.1618, 0.1606, 0.0148], ["N", 0.3298, 0.4981, 0.0142], ["N", 0.4954, 0.8353, 0.0135], ["N", 0.4966, 0.3319, 0.0131], ["N", 0.6646, 0.6661, 0.0137], ["N", 0.8277, 0.0015, 0.0142], ["N", 0.6614, 0.1646, 0.0137], ["N", 0.8309, 0.4974, 0.0132], ["N", 0.9974, 0.8283, 0.0142], ["N", 0.9982, 0.3321, 0.0147], ["Ga", 0.1665, 0.6667, 0.0558], ["Ga", 0.3333, 0.9995, 0.0553], ["Ga", 0.1665, 0.166, 0.0562], ["Ga", 0.3329, 0.5, 0.056], ["Ga", 0.4992, 0.8343, 0.0555], ["Ga", 0.4997, 0.333, 0.0554], ["Ga", 0.6668, 0.6667, 0.0558], ["Ga", 0.8326, 0.0008, 0.0559], ["Ga", 0.6655, 0.1659, 0.0555], ["Ga", 0.833, 0.4997, 0.0554], ["Ga", 0.0001, 0.8323, 0.0559], ["Ga", 0.9997, 0.3331, 0.0561], ["N", 0.0, 0.5, 0.0695], ["N", 0.1667, 0.8333, 0.0695], ["N", 0.0, 0.0, 0.0695], ["N", 0.1667, 0.3333, 0.0695], ["N", 0.3333, 0.6667, 0.0695], ["N", 0.3333, 0.1667, 0.0695], ["N", 0.5, 0.5, 0.0695], ["N", 0.6667, 0.8333, 0.0695], ["N", 0.5, 0.0, 0.0695], ["N", 0.6667, 0.3333, 0.0695], ["N", 0.8333, 0.6667, 0.0695], ["N", 0.8333, 0.1667, 0.0695], ["Ga", 0.0, 0.5, 0.1114], ["Ga", 0.1667, 0.8333, 0.1114], ["Ga", 0.0, 0.0, 0.1114], ["Ga", 0.1667, 0.3333, 0.1114], ["Ga", 0.3333, 0.6667, 0.1114], ["Ga", 0.3333, 0.1667, 0.1114], ["Ga", 0.5, 0.5, 0.1114], ["Ga", 0.6667, 0.8333, 0.1114], ["Ga", 0.5, 0.0, 0.1114], ["Ga", 0.6667, 0.3333, 0.1114], ["Ga", 0.8333, 0.6667, 0.1114], ["Ga", 0.8333, 0.1667, 0.1114], ["N", 0.1667, 0.6667, 0.1252], ["N", 0.3333, 1.0, 0.1252], ["N", 0.1667, 0.1667, 0.1252], ["N", 0.3333, 0.5, 0.1252], ["N", 0.5, 0.8333, 0.1252], ["N", 0.5, 0.3333, 0.1252], ["N", 0.6667, 0.6667, 0.1252], ["N", 0.8333, 1.0, 0.1252], ["N", 0.6667, 0.1667, 0.1252], ["N", 0.8333, 0.5, 0.1252], ["N", 0.0, 0.8333, 0.1252], ["N", 1.0, 0.3333, 0.1252], ["Ga", 0.1667, 0.6667, 0.1672], ["Ga", 0.3333, 1.0, 0.1672], ["Ga", 0.1667, 0.1667, 0.1672], ["Ga", 0.3333, 0.5, 0.1672], ["Ga", 0.5, 0.8333, 0.1672], ["Ga", 0.5, 0.3333, 0.1672], ["Ga", 0.6667, 0.6667, 0.1672], ["Ga", 0.8333, 1.0, 0.1672], ["Ga", 0.6667, 0.1667, 0.1672], ["Ga", 0.8333, 0.5, 0.1672], ["Ga", 0.0, 0.8333, 0.1672], ["Ga", 1.0, 0.3333, 0.1672], ["N", 0.0, 0.5, 0.1809], ["N", 0.1667, 0.8333, 0.1809], ["N", 0.0, 0.0, 0.1809], ["N", 0.1667, 0.3333, 0.1809], ["N", 0.3333, 0.6667, 0.1809], ["N", 0.3333, 0.1667, 0.1809], ["N", 0.5, 0.5, 0.1809], ["N", 0.6667, 0.8333, 0.1809], ["N", 0.5, 0.0, 0.1809], ["N", 0.6667, 0.3333, 0.1809], ["N", 0.8333, 0.6667, 0.1809], ["N", 0.8333, 0.1667, 0.1809], ["Ga", 0.0, 0.5, 0.2229], ["Ga", 0.1667, 0.8333, 0.2229], ["Ga", 0.0, 0.0, 0.2229], ["Ga", 0.1667, 0.3333, 0.2229], ["Ga", 0.3333, 0.6667, 0.2229], ["Ga", 0.3333, 0.1667, 0.2229], ["Ga", 0.5, 0.5, 0.2229], ["Ga", 0.6667, 0.8333, 0.2229], ["Ga", 0.5, 0.0, 0.2229], ["Ga", 0.6667, 0.3333, 0.2229], ["Ga", 0.8333, 0.6667, 0.2229], ["Ga", 0.8333, 0.1667, 0.2229], ["N", 0.1667, 0.6667, 0.2366], ["N", 0.3333, 1.0, 0.2366], ["N", 0.1667, 0.1667, 0.2366], ["N", 0.3333, 0.5, 0.2366], ["N", 0.5, 0.8333, 0.2366], ["N", 0.5, 0.3333, 0.2366], ["N", 0.6667, 0.6667, 0.2366], ["N", 0.8333, 1.0, 0.2366], ["N", 0.6667, 0.1667, 0.2366], ["N", 0.8333, 0.5, 0.2366], ["N", 0.0, 0.8333, 0.2366], ["N", 1.0, 0.3333, 0.2366], ["H", 0.3333, 1.0, 0.2585], ["H", 0.1667, 0.1667, 0.2585], ["H", 0.3333, 0.5, 0.2585], ["H", 0.5, 0.8333, 0.2585], ["H", 0.6667, 0.6667, 0.2585], ["H", 0.6667, 0.1667, 0.2585], ["H", 0.8333, 0.5, 0.2585], ["H", 0.0, 0.8333, 0.2585], ["H", 1.0, 0.3333, 0.2585], ["O", 0.654, 0.8407, 0.6395], ["Mg", 0.2242, 0.4236, 0.7104], ["Mg", 0.2559, 0.6288, 0.8866], ["Mg", 0.8967, 0.6863, 0.8304], ["O", 0.0861, 0.8609, 0.8511], ["O", 0.1485, 0.2584, 0.8029], ["O", 0.7381, 0.6742, 0.8549], ["O", 0.8786, 0.9262, 0.8831], ["Mg", 0.257, 0.7128, 0.7816], ["Mg", 0.5017, 0.7109, 0.711], ["O", 0.1159, 0.2936, 0.6401], ["O", 0.1209, 0.6822, 0.9025], ["O", 0.4199, 0.2734, 0.7834], ["O", 0.8719, 0.8, 0.6929], ["Si", 0.496, 0.2379, 0.8869], ["Mg", 0.666, 0.1779, 0.6588], ["O", 0.6027, 0.983, 0.8582], ["O", 0.8437, 0.685, 0.7418], ["O", 0.1618, 0.3147, 0.9625], ["Si", 0.2223, 0.7345, 0.7156], ["O", 0.1693, 0.8237, 0.6401], ["O", 0.8731, 0.4568, 0.9075], ["Si", 0.7698, 0.6521, 0.7102], ["O", 0.5511, 0.8729, 0.6858], ["Si", 0.3064, 0.5509, 0.8338], ["O", 0.3448, 0.9004, 0.7149], ["Mg", 0.3137, 0.4861, 0.9449], ["O", 0.8142, 0.3238, 0.8311], ["O", 0.6534, 0.8312, 0.9615], ["Mg", 0.1652, 0.6558, 0.942], ["O", 0.2196, 0.0639, 0.8159], ["O", 0.5115, 0.2866, 0.8535], ["Mg", 0.5496, 0.9918, 0.7212], ["O", 0.9017, 0.1861, 0.8714], ["Mg", 0.4311, 0.1763, 0.8183], ["O", 0.7019, 0.4922, 0.8121], ["Mg", 0.2984, 0.9991, 0.9362], ["O", 0.3557, 0.0802, 0.8919], ["O", 0.9736, 0.0037, 0.7613], ["O", 0.8243, 0.6578, 0.9595], ["O", 0.4138, 0.8123, 0.905], ["Si", 0.9628, 0.5989, 0.8894], ["O", 0.5344, 0.6241, 0.7734], ["O", 0.1617, 0.8202, 0.9598], ["Si", 0.4131, 0.3211, 0.6647], ["O", 0.8471, 0.2047, 0.6408], ["Mg", 0.8322, 0.4887, 0.9453], ["Mg", 0.6515, 0.3331, 0.7126], ["O", 0.2974, 0.337, 0.6829], ["O", 0.8532, 0.6832, 0.6409], ["O", 0.66, 0.3266, 0.9596], ["Mg", 0.4378, 0.9698, 0.878], ["O", 0.0397, 0.4853, 0.6406], ["O", 0.401, 0.4813, 0.8271], ["O", 0.1717, 0.4722, 0.8562], ["O", 0.4929, 0.0076, 0.9572], ["Mg", 0.0359, 0.8254, 0.6681], ["Si", 0.1161, 0.1325, 0.824], ["Mg", 0.6582, 0.668, 0.9448], ["O", 0.7208, 0.1806, 0.7001], ["O", 0.6559, 0.718, 0.9048], ["O", 0.9149, 0.2265, 0.7403], ["O", 0.6143, 0.6281, 0.7088], ["Mg", 0.3337, 0.0747, 0.709], ["Mg", 0.8184, 0.9038, 0.6661], ["O", 0.0018, 0.3263, 0.6875], ["Si", 0.8861, 0.913, 0.7891], ["Mg", 0.1451, 0.0109, 0.8797], ["Mg", 0.9754, 0.9617, 0.7198], ["Mg", 0.9969, 0.8265, 0.9409], ["Mg", 0.9874, 0.6793, 0.7669], ["O", 0.518, 0.4625, 0.6451], ["O", 0.4572, 0.8104, 0.7898], ["O", 0.5781, 0.8507, 0.7414], ["Mg", 0.1817, 0.6725, 0.6577], ["O", 0.8297, 0.182, 0.9604], ["O", 0.2186, 0.5609, 0.807], ["O", 0.1459, 0.0225, 0.6967], ["O", 0.1278, 0.9861, 0.92], ["O", 0.6459, 0.4148, 0.7505], ["Mg", 0.4913, 0.3312, 0.9472], ["O", 0.6138, 0.1916, 0.8953], ["O", 0.4882, 0.2557, 0.6851], ["O", 0.881, 0.7636, 0.7936], ["O", 0.4995, 0.1529, 0.7393], ["O", 0.9691, 0.9747, 0.9635], ["O", 0.3224, 0.1636, 0.9604], ["Mg", 0.1099, 0.3078, 0.8795], ["Mg", 0.4902, 0.8375, 0.9432], ["Mg", 0.3433, 0.4093, 0.7822], ["O", 0.4937, 0.3528, 0.9074], ["O", 0.8848, 0.057, 0.6961], ["O", 0.5324, 0.9981, 0.6397], ["Mg", 0.1395, 0.1441, 0.6656], ["O", 0.768, 0.5167, 0.6956], ["O", 0.9568, 0.0055, 0.8182], ["Mg", 0.1333, 0.1338, 0.9433], ["O", 0.1491, 0.7914, 0.8007], ["Si", 0.7909, 0.7522, 0.8849], ["O", 0.3326, 0.6636, 0.9608], ["O", 0.2305, 0.3676, 0.7481], ["Mg", 0.733, 0.1873, 0.861], ["O", 0.4032, 0.6996, 0.8521], ["O", 0.1874, 0.4618, 0.9138], ["O", 0.7243, 0.8812, 0.7892], ["O", 0.1537, 0.6937, 0.7474], ["O", 0.1453, 0.1686, 0.8584], ["O", 0.3178, 0.1953, 0.6413], ["O", 0.9158, 0.4997, 0.791], ["Si", 0.7655, 0.3883, 0.8055], ["Si", 0.5734, 0.7871, 0.7728], ["Mg", 0.058, 0.2219, 0.7636], ["O", 0.3619, 0.9621, 0.8352], ["Mg", 0.6951, 0.5911, 0.7718], ["O", 0.4915, 0.5018, 0.9604], ["Mg", 0.8225, 0.0074, 0.9487], ["O", 0.3722, 0.7172, 0.6416], ["O", 0.1064, 0.7084, 0.6917], ["O", 0.291, 0.6324, 0.7071], ["Mg", 0.5724, 0.4886, 0.8409], ["Si", 0.8751, 0.1913, 0.7078], ["O", 0.9972, 0.1559, 0.9175], ["O", 0.9928, 0.9864, 0.643], ["Si", 0.8716, 0.0659, 0.8938], ["O", 0.726, 0.0054, 0.9123], ["Mg", 0.6645, 0.1633, 0.9358], ["Mg", 0.7173, 0.5089, 0.6564], ["Si", 0.1971, 0.9072, 0.8254], ["Mg", 0.5741, 0.826, 0.8829], ["Si", 0.9998, 0.3291, 0.6523], ["Mg", 0.0158, 0.3351, 0.9395], ["O", 0.9615, 0.5822, 0.8553], ["O", 0.6866, 0.3372, 0.6393], ["O", 0.6293, 0.243, 0.7914], ["O", 0.8956, 0.7053, 0.9007], ["Mg", 0.0226, 0.4783, 0.8269], ["Si", 0.5398, 0.2679, 0.7648], ["Mg", 0.4861, 0.8782, 0.8272], ["Si", 0.5212, 0.8531, 0.6524], ["O", 0.0036, 0.4945, 0.9611]]}, "definitions": "The barrier for holes is the channel's valence edge less the insulator's, and that for electrons is the insulator's conduction edge less the channel's. By our own rule, the glass's valence edge passes over one filled level for every 20 anions, which in oxides usually puts it 0.2 to 0.7 eV under the highest, and with nitrogen can put it further. Its conduction edge passes over up to as many empty levels that are spread over fewer than ten atoms.", "run_times": ["r²SCAN and HSE06 on the channel's crystal (4 atoms): 11 s on 16 vCPUs (Intel Xeon).", "melt, quench and vibrations of the glass with PET-MAD, 6 runs (124 atoms): 2,793 to 3,827 s each on 4 vCPUs (AMD EPYC).", "r²SCAN relaxation of the glass in the DFT code, 6 runs (124 atoms): 147 to 289 s each on 16 vCPUs (AMD EPYC, Intel Xeon).", "levels of the glass in the DFT code, once with HSE06 and twice with dielectric-dependent PBE0, 6 runs (124 atoms): 283 to 440 s each on 16 vCPUs (AMD EPYC, Intel Xeon).", "melt and quench of the insulator on the channel with PET-MAD, 10 runs (308 atoms): 787 to 2,483 s each on 16 vCPUs (AMD EPYC, Intel Xeon).", "r²SCAN relaxation of the stack in the DFT code, 10 runs (398 atoms): 310 to 1,416 s each on 16 vCPUs (AMD EPYC, Intel Xeon)."]}